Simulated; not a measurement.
{"formula": "Pb2HfO6", "space_group": "P4_2/mnm", "property": "spin–orbit splittings at the band edges", "method": {"name": "r²SCAN with spin–orbit coupling", "program": "dft", "known_error": "In our tests on 11 semiconductors with no atom heavier than tellurium, r²SCAN's split-off energies were typically 5% under the measured ones (in Carrier and Wei, arXiv:cond-mat/0403409), while its gaps are usually too narrow, and its spin splittings have had only one test against measurement (Sakano et al., arXiv:1205.3005)."}, "notes": ["The bands, and so the gap, were made self-consistent with spin–orbit coupling, with no atom moved.", "The crystal has an inversion, which with time reversal keeps every level twofold, so no band's spins are split.", "The remaining notes are on the crystal's structure and ground state.", "The gap in r²SCAN is typically 20 to 30% too narrow, by our tests."], "values": {"r²SCAN_gap_without_the_coupling_eV": 1.1, "r²SCAN_gap_with_the_coupling_eV": 1.14, "valence_top_at": "Γ", "conduction_bottom_at": "Γ", "valence_spin_splitting_meV": 0, "valence_spin_splitting_coefficient_α_eV_Å": 0, "conduction_spin_splitting_meV": 0, "conduction_spin_splitting_coefficient_α_eV_Å": 0}, "structure": {"cell": {"a": 4.929, "c": 10.046}, "sites": [["Pb", "4e", 0, 0, 0.3343], ["Hf", "2a", 0, 0, 0], ["O", "4f", 0.2991, 0.2991, 0], ["O", "8j", 0.3093, 0.3093, 0.3391]], "relaxed_in": "r²SCAN", "starting_structure": "a calculated one from the Alexandria database"}, "ground_state": {"method": "r²SCAN", "program": "dft", "energy_above_hull_meV_per_atom": 38, "magnetic_order": "none"}, "notes_on_the_results": {"notes": ["Without the coupling, neither edge is a threefold level that lies clear of the other bands, so no split-off energy is given."]}, "run_times": {"this_property": ["r²SCAN+SOC single point with band energies (18 atoms, 75 k-points, with a search for the band edges over many further k-points): 16 s on 16 vCPUs (Intel Xeon)."]}}